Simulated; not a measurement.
{"formula": "Ti2S", "space_group": "Pnnm", "property": "electric field gradients and quadrupole couplings", "method": {"name": "r²SCAN", "program": "dft", "known_error": "In our tests on 74 crystals, 83 quadrupole couplings of various elements lay typically 10% from the measured ones, and within 25% four times in five, though small ones can be far off."}, "notes": ["The gradients are for atoms at rest. Vzz is the tensor's principal value of largest size. A coupling is the size of eQVzz/h, for the isotope's tabulated quadrupole moment Q (Stone, IAEA, INDC(NDS)-0833, 2021). A site's number counts its element's sites in the structure's order."], "caution": "Some of these results are doubtful; see the notes after them.", "values": {"sites": {"Ti1": {"Vzz_1e21_V_per_m2": -3.71, "asymmetry": 0.61, "Vzz_axis": "along c", "isotope": "49Ti", "quadrupole_coupling_size_MHz": 22.2, "highest_NQR_line_MHz": 4.56}, "Ti2": {"Vzz_1e21_V_per_m2": -3.06, "asymmetry": 0.1, "Vzz_axis": "at 67° to its shortest bond (to S)", "isotope": "49Ti", "quadrupole_coupling_size_MHz": 18.3, "highest_NQR_line_MHz": 3.91}, "Ti3": {"Vzz_1e21_V_per_m2": -3.16, "asymmetry": 0.35, "Vzz_axis": "at 22° to its shortest bond (to S)", "isotope": "49Ti", "quadrupole_coupling_size_MHz": 18.9, "highest_NQR_line_MHz": 4.0}, "Ti4": {"Vzz_1e21_V_per_m2": -3.3, "asymmetry": 0.06, "Vzz_axis": "at 66° to its shortest bond (to S)", "isotope": "49Ti", "quadrupole_coupling_size_MHz": 19.7, "highest_NQR_line_MHz": 4.22}, "Ti5": {"Vzz_1e21_V_per_m2": 3.67, "asymmetry": 0.4, "Vzz_axis": "at 76° to its shortest bond (to S)", "isotope": "49Ti", "quadrupole_coupling_size_MHz": 21.9, "highest_NQR_line_MHz": 4.62}, "Ti6": {"Vzz_1e21_V_per_m2": -1.28, "asymmetry": 0.2, "Vzz_axis": "at 84° to its shortest bond (to S)", "isotope": "49Ti", "quadrupole_coupling_size_MHz": 7.67, "highest_NQR_line_MHz": 1.64}, "S1": {"Vzz_1e21_V_per_m2": 1.87, "asymmetry": 0.62, "isotope": "33S", "quadrupole_coupling_size_MHz": 3.14, "highest_NQR_line_MHz": 1.67}, "S2": {"Vzz_1e21_V_per_m2": 1.16, "asymmetry": 0.97, "isotope": "33S", "quadrupole_coupling_size_MHz": 1.94, "highest_NQR_line_MHz": 1.11}, "S3": {"Vzz_1e21_V_per_m2": -2.86, "asymmetry": 0.41, "isotope": "33S", "quadrupole_coupling_size_MHz": 4.79, "highest_NQR_line_MHz": 2.46}}}, "structure": {"cell": {"a": 11.335, "b": 13.991, "c": 3.315}, "sites": [["Ti", "4g", 0.0301, 0.1105, 0], ["Ti", "4g", 0.0894, 0.5793, 0], ["Ti", "4g", 0.3104, 0.7086, 0], ["Ti", "4g", 0.3472, 0.48, 0], ["Ti", "4g", 0.3813, 0.9224, 0], ["Ti", "4g", 0.4113, 0.2434, 0], ["S", "4g", 0.0662, 0.2939, 0], ["S", "4g", 0.1857, 0.8509, 0], ["S", "4g", 0.2541, 0.089, 0]], "relaxed_in": "r²SCAN", "starting_structure": "a measured one from the Crystallography Open Database"}, "ground_state": {"method": "r²SCAN", "program": "dft", "energy_above_hull_meV_per_atom": 0, "magnetic_order": "none"}, "notes_on_the_results": {"notes": ["At S1, S2 and S3, a coarser mesh of k-points may change the gradient by up to a quarter, or by 0.04 × 10²¹ V/m² where it is small.", "Where the asymmetry is near 1, Vzz's sign and axis say little.", "The remaining notes are on the crystal's structure and ground state.", "Learned potentials relaxed some other structures of this formula and put them higher, and DFT didn't calculate them, so one may still be lower."]}, "run_times": {"this_property": ["r²SCAN single point with electric field gradients, 2 runs (36 atoms): 28 s (108 k-points) and 86 s (216 k-points) on 16 vCPUs."]}}